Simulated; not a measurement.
{"formula": "HfAuZn2", "space_group": "P4/mmm", "property": "plasma frequency and Fermi velocity", "method": {"name": "r²SCAN", "program": "Our DFT code and BoltzTraP2 26.3.1", "known_error": "In our tests on 28 metals, its plasma frequencies missed the measured ones by 13% in the median and were mostly too high, most of all in the magnets Fe and FeSn, at 1.7 and 2.6 times the measured."}, "notes": ["BoltzTraP2 interpolated the bands from 270 irreducible k-points. The sums over the Fermi surface are at 300 K, without spin–orbit coupling. The plasma frequency is Drude's, unscreened. All electrons are taken to have one mean free path λ, which isn't calculated. Correlations that make electrons heavier are left out."], "structure": {"cell": {"a": 4.017, "c": 4.194}, "sites": [["Hf", "1a", 0, 0, 0], ["Au", "1c", 0.5, 0.5, 0], ["Zn", "2e", 0, 0.5, 0.5]], "relaxed_in": "r²SCAN", "starting_structure": "a calculated one from the Alexandria database"}, "values": {"plasma_frequency_eV": 6.35, "rms_fermi_velocity_1e5_m_per_s": 6.65, "resistivity_times_mean_free_path_1e-16_ohm_m2": 8.64, "lowest_plasma_frequency_eV": 4.76, "highest_plasma_frequency_eV": 7.0, "resistivity_times_mean_free_path_along_best_axis_1e-16_ohm_m2": 7.12, "resistivity_times_mean_free_path_along_worst_axis_1e-16_ohm_m2": 15.1}, "ground_state": {"method": "r²SCAN", "program": "our DFT code", "energy_above_hull_meV_per_atom": 109, "magnetic_order": "none"}, "repeats": [{"of": "a sum over the Fermi surface", "report": ["Fermi surface at 300 K, on the structure that our DFT code relaxed, by BoltzTraP2 on VASP's bands in r²SCAN without spin–orbit coupling.", "The plasma frequency is 6.99 eV in the ab plane and 4.74 along c, with a root mean square of 6.33. The root-mean-square velocity is 6.61 × 10⁵ m/s. On its own k-mesh and at 300 K, this sum has 0.59 states per eV and atom at the Fermi level.", "With one mean free path for all electrons, the resistivity times that path is 7.11 × 10⁻¹⁶ Ω m² in the ab plane and 15.1 along c, with a harmonic mean of 8.63.", "Each run chooses its own uniform k-mesh, which here has 2,816 points, so part of any difference from another run may be the mesh's."], "run_times": {"this_calculation": ["BoltzTraP2, band interpolation and Boltzmann transport, 2 runs (4 atoms, 5 bands): 8 s (270 irreducible k-points) and 9 s (115 irreducible k-points) on 4 vCPUs (AMD EPYC)."]}}], "notes_on_the_results": {"notes": ["The plasma frequency is 7.00 eV in the ab plane and 4.76 along c, with a root mean square of 6.35. On their own k-mesh, these sums have 0.59 states per eV and atom at the Fermi level.", "The resistivity times λ is 7.12 × 10⁻¹⁶ Ω m² in the ab plane and 15.1 along c, with a harmonic mean of 8.64."]}, "run_times": {"this_property": ["Our DFT code, r²SCAN single point with band energies, 3 runs (4 atoms, 640 k-points): from 14 s (bands at 115 k-points) to 21 s (bands at 320 k-points) on 4 vCPUs (Intel Xeon), summing to 52 s.", "BoltzTraP2, band interpolation and Boltzmann transport, 2 runs (4 atoms, 5 bands): 8 s (270 irreducible k-points) and 10 s (115 irreducible k-points) on 4 vCPUs (AMD EPYC).", "Together these used 4.7 vCPU-minutes."]}}